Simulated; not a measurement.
{"formula": "HfZr3S8", "space_group": "R-3m", "property": "band gap", "method": {"name": "HSE06, without phonons or spin–orbit coupling, but for the values that name the coupling", "program": "dft", "known_error": "In our tests on 150 semiconductors to which it gave 1 to 4 eV, HSE06 missed the measured gap by 0.3 eV on average, and was up to about 1 eV too narrow in ionic ones."}, "notes": ["HSE06's band edges were sought on its k-mesh, at points where the ground state's bands lie at or near their edges, and where its own levels pointed to a narrower gap. So a place that symmetry doesn't fix is usually taken from those bands, and is only rough.", "The change that spin–orbit coupling makes to the gap is from HSE06 made self-consistent with it.", "Coordinates of k are in the reciprocal axes of the conventional cell."], "values": {"band_gap_eV": 1.61, "gap_type": "indirect", "valence_top_at": "near k = (0.13, 0.13, 0)", "conduction_bottom_at": "Γ", "least_direct_gap_eV": 1.66, "least_direct_gap_at": "Γ", "band_gap_with_spin_orbit_eV": 1.6, "gap_type_with_spin_orbit": "indirect, but nearly direct", "least_direct_gap_with_spin_orbit_eV": 1.62}, "structure": {"cell": {"a": 7.334, "c": 18.008}, "sites": [["Hf", "3a", 0, 0, 0], ["Zr", "9e", 0.5, 0, 0], ["S", "6c", 0, 0, 0.2533], ["S", "18h", 0.1653, 0.8347, 0.0798]], "relaxed_in": "r²SCAN+rVV10", "starting_structure": "a calculated one from the Alexandria database"}, "ground_state": {"method": "r²SCAN+rVV10", "program": "dft", "energy_above_hull_meV_per_atom": 8, "band_gap_eV": 1.1, "band_gap_with_spin_orbit_eV": 1.1, "magnetic_order": "none"}, "notes_on_the_results": {"notes": ["At their nearest, the two edges' k-points lie 0.21 Å⁻¹ apart.", "The remaining notes are on the crystal's structure and ground state.", "The crystal's relaxation began in space group C2/m with 12 atoms in the primitive cell, and ended within 0.03 Å of the higher symmetry of space group R-3m."]}, "run_times": {"this_property": ["HSE06 single point with band energies, 2 runs (12 atoms): 16 s (16 k-points, bands at 1 k-point) and 44 s (60 k-points, bands at 5 k-points) on 16 vCPUs (AMD EPYC).", "HSE06+SOC single point with band energies (12 atoms, 16 k-points, bands at 1 k-point): 83 s on 16 vCPUs (AMD EPYC).", "Together these used 38 vCPU-minutes."]}}